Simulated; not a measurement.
{"formula": "AgTcBr5", "space_group": "C2/c", "property": "refractive index and optical absorption", "method": {"name": "r²SCAN+rVV10 by independent particles, moved to HSE06's gap, without excitons, local fields, phonons or spin–orbit coupling", "program": "dft", "known_error": "We have no test on magnets, and in our tests on 54 other crystals with direct gaps over 1.2 eV, it missed the refractive index measured below the gap by 3% on average."}, "notes": ["In a magnet one shift for all transitions is crude, and those within an ion's own shell, which colour many such crystals, are missing.", "The onsets share the error of HSE06's gap. In our one test on a magnet of a 4d or 5d metal HSE06's gap was about 2 eV wider than the measured one, and in 44 magnetic insulators of 3d metals it missed by 0.7 eV on average.", "The remaining notes are on the crystal's structure and ground state.", "Without a U, the gap in r²SCAN+rVV10 of a compound with moments on an open d shell can be several times too narrow.", "r²SCAN+rVV10 can choose the wrong magnetic order, or give one to a crystal that really has none."], "caution": "The crystal's structure or ground state is in some doubt; see the notes after the results.", "structure": {"cell": {"a": 10.172, "b": 11.79, "c": 9.447, "beta": 132.17}, "sites": [["Ag", "4e", 0, 0.3752, 0.25], ["Tc", "4a", 0, 0, 0], ["Br", "4e", 0, 0.9112, 0.25], ["Br", "8f", 0.0889, 0.1943, 0.4929], ["Br", "8f", 0.179, 0.4521, 0.743]], "relaxed_in": "r²SCAN+rVV10", "starting_structure": "a calculated one from the Alexandria database"}, "values": {"refractive_index_at_long_wavelengths": 2.5, "electronic_permittivity": 6.26, "refractive_index_at_589_nm": 3.15, "refractive_index_at_589_nm_by_polarisation": {"nearly perpendicular to the ab plane": 2.98, "at 4° from b": 3.25, "at 7° from a": 3.21}, "birefringence_at_long_wavelengths": 0.136, "birefringence_at_589_nm": 0.273, "abbe_number": null, "onset_of_direct_absorption_at_1_per_μm_eV": 1.54, "onset_above_band_gap_eV": 0.06, "onset_of_direct_absorption_at_10_per_μm_eV": 2.02, "direct_absorption_at_589_nm_per_μm": 17, "efficiency_of_an_ideal_solar_cell_0.5_μm_thick_by_direct_absorption_percent": 29.4}, "ground_state": {"method": "r²SCAN+rVV10", "program": "dft", "energy_above_hull_meV_per_atom": 90, "magnetic_order": "antiferromagnetic"}, "notes_on_the_results": {"notes": ["Every transition is moved up by 0.65 eV, which makes the least direct gap 1.48 eV, as in HSE06. That is also its band gap.", "The transition across r²SCAN+rVV10's least direct gap, at Γ, is forbidden or nearly so: its Kane energy 2|p|²/m is under 0.01 eV. The first transition at that point whose mean Kane energy is 1 eV or more lies 2.83 eV higher.", "Some polarisation reaches 1 per μm at 1.51 eV, and at 1.88 eV all of them do, a spread of 0.38 eV. The first polarisation lies along b and the last nearly perpendicular to the bc plane, 90° apart.", "Up to 8 eV, the mean ε₂, smoothed by 0.1 eV, has peaks of 5.6 at 2.4 eV and 5.7 at 3.4 eV.", "Light of 589 nm lies above the direct gap, so the index there is the real part of a complex one, which we haven't tested and which can change fast with the wavelength. The mean index doesn't rise from 656 nm to 486, where it is 3.09 and 2.56, so it has no Abbe number.", "Sunlight (AM1.5G) offers 29.8 mA/cm² above the band gap of 1.48 eV, of which a film 500 nm thick on a mirror, with no reflection at its front, absorbs 27.1. With only the radiative loss of a perfect absorber with that gap, a film's efficiency would be 29.4%.", "The remaining notes are on the crystal's structure and ground state.", "The crystal's relaxation moved far from the starting structure."]}, "run_times": {"this_property": ["HSE06 single point with band energies (14 atoms, 3×3×3 k-mesh, bands at 8 k-points, spin-polarised): 2.6 min on 16 vCPUs (Intel Xeon).", "r²SCAN+rVV10 single point with independent-particle optics (14 atoms, 100 k-points, 153 bands, k·p interpolation between the k-points, spin-polarised): 2.2 min on 16 vCPUs (Intel Xeon).", "r²SCAN+rVV10 single point with independent-particle optics (14 atoms, 100 k-points, 1 k-point for the optics, 33 empty bands, spin-polarised): 86 s on 16 vCPUs (Intel Xeon).", "Together these used 1.7 vCPU-hours."]}}